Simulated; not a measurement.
{"formula": "La2SnS5", "space_group": "Pbam", "property": "lattice thermal conductivity", "of": {"temperature_K": 300}, "method": {"name": "the phonons' Boltzmann equation with three-phonon, four-phonon and isotope scattering, and wave-like tunnelling between branches, on forces from r²SCAN", "program": "The DFT code, phono3py 4.13 and FourPhonon 1.3, with our own scripts for the force constants", "known_error": "In our test of r²SCAN near 300 K on 44 crystals that are bonded in three dimensions, it lay typically 13% above single crystals' measured values and 50% above polycrystals', and one in ten was off by a factor of 2."}, "notes": ["The crystal is taken as perfectly ordered, and any mixing of its elements on one kind of site, as in a solid solution, would usually lower the conductivity, and greatly if their masses differ widely.", "The conductivity is a mean over directions, for the perfect lattice as it is at 0 K, whether or not that survives to this temperature.", "The force constants were fitted to the forces in 86 randomly displaced supercells, without the long-range forces of Born charges, for which the crystal's gap in r²SCAN is too narrow.", "The strongest bonds set the cubic forces' share, which says little of a loosely held atom.", "The carriers' medians are weighted by the heat that each mode carries, and that of the free path needn't be the product of the other two. These medians follow whichever modes still carry the heat, so more scattering can raise them.", "The carriers' speed along a direction is only its part that way, and the figures that name no direction are of the mean.", "Branches are counted from the lowest at each wavevector.", "The phonons' mesh has 455 wavevectors, and a listed mode's share of the heat is that of all its equivalent wavevectors together. The modes nearest Γ also stand for the longer waves that the mesh misses, so their shares, and those of the lowest frequencies, depend on the mesh.", "Tunnelling between branches is in the conductivity, and is left out of the shares of the heat and of the medians.", "The grains' walls are taken to scatter every phonon. The values by axis within one grain have the bulk crystal's tunnelling.", "Wavevectors q are in the reciprocal axes of the conventional cell.", "The values leave out spin–orbit coupling."], "caution": "The crystal's structure or ground state is in some doubt; see the notes after the results.", "values": {"conductivity_W_per_m_K": 2.2, "conductivity_by_axis_W_per_m_K": {"a": 1.5, "b": 1.7, "c": 3.4}, "isotopically_pure_conductivity_W_per_m_K": 2.2, "conductivity_in_100_nm_grains_W_per_m_K": 1.8, "conductivity_by_axis_within_one_100_nm_grain_W_per_m_K": {"a": 1.2, "b": 1.4, "c": 2.7}, "frequency_below_which_heat_is_carried_in_100_nm_grains_cm-1": {"50%": 72, "90%": 167}, "percent_of_heat_by_the_lowest_three_branches_in_100_nm_grains": 39, "lattice_thermal_diffusivity_mm2_per_s": 1.3, "isochoric_heat_capacity_MJ_per_m3_K": 1.69, "heat_carriers": {"median_free_path_nm": 14, "median_speed_km_per_s": 2.3, "median_lifetime_ps": 5.6, "percent_of_heat_capacity_that_carries_half_the_heat": 1.5}, "heat_carriers_along_the_best_direction": {"median_speed_km_per_s": 2.1, "median_lifetime_ps": 5.1, "percent_of_heat_capacity_that_carries_half_the_heat": 1.0}, "heat_carriers_along_the_worst_direction": {"median_speed_km_per_s": 1.5, "median_lifetime_ps": 5.8, "percent_of_heat_capacity_that_carries_half_the_heat": 0.65}, "frequency_below_which_heat_is_carried_cm-1": {"50%": 57, "90%": 145}, "percent_of_heat_by_frequency_cm-1": {"0 to 25": 14, "25 to 50": 27, "50 to 75": 21, "75 to 100": 14, "100 to 125": 10, "125 to 150": 4, "150 to 175": 2, "175 to 200": 1, "200 to 225": 1, "225 to 250": 2, "over 250": 3}, "percent_of_heat_by_branch": {"1": 14, "2": 18, "3": 17, "4": 7, "5": 5, "6": 3, "7 to 48": 37}, "modes_that_carry_the_most_heat": [{"branch": 3, "at": "q = (0, 0, 1/13)", "equivalent_wavevectors": 2, "frequency_cm-1": 34, "speed_km_per_s": 5.2, "lifetime_ps": 44, "percent_of_heat": 6.0}, {"branch": 3, "at": "q = (1/7, 0, 0)", "equivalent_wavevectors": 2, "frequency_cm-1": 26, "speed_km_per_s": 4.3, "lifetime_ps": 30, "percent_of_heat": 2.5}, {"branch": 2, "at": "q = (0, 1/5, 0)", "equivalent_wavevectors": 2, "frequency_cm-1": 19, "speed_km_per_s": 3.2, "lifetime_ps": 56, "percent_of_heat": 2.5}, {"branch": 4, "at": "q = (1/7, 1/5, 1/13)", "equivalent_wavevectors": 8, "frequency_cm-1": 54, "speed_km_per_s": 4.4, "lifetime_ps": 8.6, "percent_of_heat": 2.4}, {"branch": 2, "at": "q = (0, 0, 1/13)", "equivalent_wavevectors": 2, "frequency_cm-1": 20, "speed_km_per_s": 3.1, "lifetime_ps": 49, "percent_of_heat": 2.3}, {"branch": 2, "at": "q = (1/7, 1/5, 0)", "equivalent_wavevectors": 4, "frequency_cm-1": 26, "speed_km_per_s": 3.0, "lifetime_ps": 24, "percent_of_heat": 1.7}, {"branch": 1, "at": "q = (1/7, 1/5, 1/13)", "equivalent_wavevectors": 8, "frequency_cm-1": 24, "speed_km_per_s": 2.3, "lifetime_ps": 19, "percent_of_heat": 1.4}, {"branch": 1, "at": "q = (1/7, 0, 1/13)", "equivalent_wavevectors": 4, "frequency_cm-1": 20, "speed_km_per_s": 2.4, "lifetime_ps": 31, "percent_of_heat": 1.4}], "heat_capacity_weighted_anharmonic_linewidth_percent_of_frequency": 2.4, "cubic_forces_at_classical_thermal_displacements_percent_of_harmonic": 17, "four_phonon_percent_of_heat_carrying_phonons_scattering": 9, "tunnelling_percent_of_conductivity": 9}, "structure": {"cell": {"a": 7.978, "b": 11.352, "c": 4.024}, "sites": [["La", "4g", 0.0742, 0.3312, 0], ["Sn", "2b", 0, 0, 0.5], ["S", "2d", 0, 0.5, 0.5], ["S", "4g", 0.1867, 0.0697, 0], ["S", "4h", 0.1431, 0.7987, 0.5]], "relaxed_in": "r²SCAN", "starting_structure": "a calculated one from the Materials Project"}, "ground_state": {"method": "r²SCAN", "program": "dft", "energy_above_hull_meV_per_atom": 0, "magnetic_order": "none"}, "notes_on_the_results": {"notes": ["The conductivity would be 10% higher without four-phonon scattering, and 1% lower in the relaxation-time approximation.", "Our own correction for the longest sound waves, which phono3py's mesh samples poorly, gives 11% of the conductivity.", "Tunnelling isn't calculated again for the mean values without four-phonon scattering, with one isotope of each element and in grains, but is held at 0.20 W/(m K).", "By the fitted force constants, the lowest optical mode at Γ is 49 cm⁻¹, moving the atoms mostly along a, with 87% of its kinetic energy on La and 13% on S; and the lowest mode of the waves that double the cell, at q = (0, 1/2, 0), is 29 cm⁻¹, moving the atoms mostly along a, with 64% of its kinetic energy on La, 21% on S and 15% on Sn. Under 40 cm⁻¹ the fit can be off by tens of cm⁻¹, and can hide a weak instability.", "A separate calculation of its harmonic spectrum, by frozen waves, found no imaginary mode at its own wavevectors.", "The remaining notes are on the crystal's structure and ground state.", "In r²SCAN, a gap as narrow as this crystal's is often half the real one, or less."]}, "run_times": {"this_property": ["Drawing of randomly displaced supercells: 2 s on 4 vCPUs (AMD EPYC).", "r²SCAN single point, 90 runs: from 20 s (48 atoms, 18 k-points) to 1.9 min (80 atoms, 30 k-points) on 16 vCPUs (AMD EPYC), summing to 67 min.", "phono3py and FourPhonon, phonon Boltzmann transport with three-phonon scattering and randomly sampled four-phonon processes, after a fit of force constants to given forces (16 atoms, 455 three-phonon q-points): 2.2 min on 16 vCPUs (Intel Xeon).", "Together these used 19 vCPU-hours."]}}